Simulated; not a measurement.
{"formula": "Mg2ScCr3Se8", "space_group": "R-3m", "property": "electric field gradients and quadrupole couplings", "method": {"name": "r²SCAN", "program": "dft", "known_error": "In our tests on 74 crystals, none a known magnet or with a U, 83 quadrupole couplings lay typically 10% from the measured ones, but small ones can be far off, and in four salts with nearly degenerate d orbitals Fe's Mössbauer splittings were mostly 1.6 to 3 times too large."}, "notes": ["The gradients are for atoms at rest. Vzz is the tensor's principal value of largest size. A coupling is the size of eQVzz/h, for the isotope's tabulated quadrupole moment Q (Stone, IAEA, INDC(NDS)-0833, 2021). A site's number counts its element's sites in the structure's order.", "The gradients are those of the magnetic state, whose order, uneven filling of the orbitals or slight distortion can give a site a gradient or an asymmetry that the structure's symmetry forbids. Where it makes a site's atoms differ, the largest is given. An NQR line leaves out the hyperfine field of that order, which would split it.", "The remaining notes are on the crystal's structure and ground state.", "r²SCAN can choose the wrong magnetic order, or give one to a crystal that really has none."], "caution": "The crystal's structure or ground state is in some doubt; see the notes after the results.", "values": {"sites": {"Mg": {"Vzz_1e21_V_per_m2": -0.078, "asymmetry": 0.0, "isotope": "25Mg", "quadrupole_coupling_size_MHz": 0.377, "highest_NQR_line_MHz": 0.113}, "Sc": {"Vzz_1e21_V_per_m2": -0.74, "asymmetry": 0.0, "Vzz_axis": "along c", "isotope": "45Sc", "quadrupole_coupling_size_MHz": 3.92, "highest_NQR_line_MHz": 0.839}, "Cr": {"Vzz_1e21_V_per_m2": 1.04, "asymmetry": 0.16, "isotope": "53Cr", "quadrupole_coupling_size_MHz": 3.79, "highest_NQR_line_MHz": 1.9}, "Se1": {"Vzz_1e21_V_per_m2": -0.59, "asymmetry": 0.0}, "Se2": {"Vzz_1e21_V_per_m2": -11.0, "asymmetry": 0.15}}}, "structure": {"cell": {"a": 7.665, "c": 18.763}, "sites": [["Mg", "6c", 0, 0, 0.3758], ["Sc", "3a", 0, 0, 0], ["Cr", "9d", 0.5, 0, 0.5], ["Se", "6c", 0, 0, 0.2376], ["Se", "18h", 0.155, 0.845, 0.0915]], "relaxed_in": "r²SCAN", "starting_structure": "a calculated one, made by putting other elements into a structure from the Materials Project or the Crystallography Open Database and relaxing it with the learned potential PET-OMat"}, "ground_state": {"method": "r²SCAN", "program": "dft", "energy_above_hull_meV_per_atom": 21, "magnetic_order": "antiferromagnetic"}, "notes_on_the_results": {"notes": ["The remaining notes are on the crystal's structure and ground state.", "Without a U, the gap in r²SCAN of a compound with moments on an open d shell can be several times too narrow."]}, "run_times": {"this_property": ["r²SCAN single point with electric field gradients (28 atoms, 64 k-points, spin-polarised): 27 s on 16 vCPUs (AMD EPYC)."]}}